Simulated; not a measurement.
{"formula": "Tl2FeCrF6", "space_group": "I4/mmm", "property": "refractive index and optical absorption", "method": {"name": "r²SCAN+U by independent particles, moved to HSE06's gap, without excitons, local fields, phonons or spin–orbit coupling", "program": "dft", "known_error": "We have no test on magnets, and in our tests on 54 other crystals with direct gaps over 1.2 eV, it missed the refractive index measured below the gap by 3% on average."}, "notes": ["In a magnet one shift for all transitions is crude, and those within an ion's own shell, which colour many such crystals, are missing. If p, d or f levels of Tl form a band edge, spin–orbit coupling mixes them, which can brighten a weak or forbidden transition, though not one that parity forbids, and can shrink the spread between polarisations.", "Spin–orbit coupling, which is left out, narrows the band gap by an estimated 0.15 eV, and may move the onsets by as much.", "The onsets share the error of HSE06's gap. In our tests on 44 magnetic insulators of 3d metals, HSE06 missed the measured gap, mostly an edge of absorption, by 0.7 eV on average, and was usually too wide.", "The remaining notes are on the crystal's structure and ground state.", "In our tests on five chlorides and bromides, the gap in r²SCAN with a U was up to 1.5 eV too narrow. We have tested no fluoride, whose gap may be several eV too narrow.", "With spin–orbit coupling a gap in r²SCAN+U is usually too narrow, so it needn't be nearer the real one than the gap without.", "r²SCAN+U can choose the wrong magnetic order, or give one to a crystal that really has none."], "caution": "The crystal's structure or ground state is in some doubt; see the notes after the results.", "values": {"refractive_index_at_long_wavelengths": 1.8, "electronic_permittivity": 3.25, "refractive_index_at_589_nm": 1.84, "refractive_index_at_589_nm_by_polarisation": {"across c": 1.84, "along c": 1.85}, "birefringence_at_long_wavelengths": 0.01, "birefringence_at_589_nm": 0.018, "abbe_number": null, "onset_of_direct_absorption_at_1_per_μm_eV": 3.33, "onset_above_band_gap_eV": 0.61, "onset_of_direct_absorption_at_10_per_μm_eV": 4.5, "direct_absorption_at_589_nm_per_μm": 0, "efficiency_of_an_ideal_solar_cell_0.5_μm_thick_by_direct_absorption_percent": 2.0}, "structure": {"cell": {"a": 5.841, "c": 8.855}, "sites": [["Tl", "4d", 0, 0.5, 0.25], ["Fe", "2a", 0, 0, 0], ["Cr", "2b", 0, 0, 0.5], ["F", "4e", 0, 0, 0.2233], ["F", "8h", 0.2593, 0.2593, 0]], "relaxed_in": "r²SCAN+U (U = 2.5 eV on Fe and 1 eV on Cr)", "starting_structure": "a calculated one from the Alexandria database"}, "ground_state": {"method": "r²SCAN+U", "program": "dft", "energy_above_hull_meV_per_atom": 38, "magnetic_order": "antiferromagnetic"}, "notes_on_the_results": {"notes": ["Every transition is moved up by 1.04 eV, which makes the least direct gap 2.72 eV, as in HSE06. That is also its band gap.", "The transition across r²SCAN+U's least direct gap is forbidden or nearly so: its Kane energy 2|p|²/m is under 0.01 eV. The first transition at that point whose mean Kane energy is 1 eV or more lies 2.66 eV higher.", "Direct absorption that is under 1 per μm, but can still matter in a thick piece, begins at the least direct gap of 2.72 eV.", "Some polarisation reaches 1 per μm at 3.28 eV, and at 3.42 eV all of them do, a spread of 0.14 eV. By axis, it is first reached at 3.42 eV across c and 3.28 eV along c.", "Up to 10 eV, the mean ε₂, smoothed by 0.1 eV, has peaks of 0.65 at 4.7 eV and 5.2 at 9.5 eV.", "The mean index rises by 0.0313 from 656 to 486 nm, for an Abbe number of 26.9, which doesn't count, since the crystal absorbs at or near those wavelengths.", "Sunlight (AM1.5G) offers 3.8 mA/cm² above the band gap of 2.72 eV, of which a film 500 nm thick on a mirror, with no reflection at its front, absorbs 0.9. With only the radiative loss of a perfect absorber with that gap, a film's efficiency would be 2.0%.", "The remaining notes are on the crystal's structure and ground state.", "The lowest calculated mixture of competing phases rests on the fitted energy of Fe, with which that metal's compounds are usually off by 0.1 eV for each of its atoms, and seldom by over 0.3. Alloys and other metal-rich compounds of Fe are left out in r²SCAN+U, and one of them might lower the mixture."]}, "run_times": {"this_property": ["HSE06 single point (20 atoms, 32 k-points, spin-polarised): 24 s on 16 vCPUs (AMD EPYC).", "r²SCAN+U single point with independent-particle optics (20 atoms, 150 k-points, 75-point k-mesh for the optics, 182 bands, k·p interpolation between the k-points, spin-polarised): 57 s on 16 vCPUs (AMD EPYC).", "r²SCAN+U single point with independent-particle optics (20 atoms, 150 k-points, 1 k-point for the optics, 50 empty bands, spin-polarised): 27 s on 16 vCPUs (AMD EPYC).", "Together these used 29 vCPU-minutes."]}}